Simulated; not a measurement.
{"title": "S in place of Ge, by its depth in Ge(001)-2×1, strained by −3.0% in its plane", "sort": "surface segregation", "process": "epitaxy on Ge from the vapour, or its doping, pretreatment or contamination", "equation": "S (deep) + Ge (shallow) → S (shallow) + Ge (deep)", "surface": "Ge(001)-2×1, strained by −3.0% in its plane: rows of dimers, four to a cell. It is clean.", "series": [{"series": "surface segregation, as the dopant changes (crystal: Ge; face: (001)-2×1; cover: none; strain: strained by −3.0% in its plane; in a cell of four dimers)", "what_changes": "the dopant", "here": "S"}, {"series": "surface segregation, as the strain changes (dopant: S; crystal: Ge; face: (001)-2×1; cover: none; in a cell of four dimers)", "what_changes": "the strain", "here": "strained by −3.0% in its plane"}, {"series": "surface segregation, as the crystal changes (dopant: S; face: (001)-2×1; cover: none; strain: strained by −3.0% in its plane)", "what_changes": "the crystal", "here": "Ge, in a cell of four dimers"}], "method": {"slab": "The slab has 14 atomic layers, and was built, before its strain, at the bulk's r²SCAN+rVV10 lattice constants. Its lowest two layers are held, as is the underside's ending of H. The top's reconstruction and cover were chosen, and weren't tested against others. The dopant was relaxed from the lattice's sites, and from those with four neighbours in the lattice also with one bond stretched. No other form, such as an interstitial, was searched for. For this record DFT relaxed all but the 32 held atoms of the slab's 128 (Ge₁₁₁H₁₆S), in a periodic cell of 10.97 by 10.97 Å at 90° (1.20 nm²) that is 32.5 Å high.", "dft": "Plane-wave PAW DFT in our DFT code, with a cutoff of 510 eV (around which the plane waves fade out), a 2×2 mesh of k-points shifted from Γ by 0.5 and 0.5 of a step, Gaussian smearing of 0.02 eV and a dipole correction. Structures were converged on r²SCAN+rVV10's own forces, to 0.03 eV/Å unless a doubt says otherwise, by our optimiser, in which a learned potential only chooses the next point. Each energy is then a single point with a search for lower electronic states, magnetic ones included. The values in HSE06-D3(BJ), rev-vdW-DF2 and RPBE are such single points on r²SCAN+rVV10's structures, and not those methods' own minima or saddles. RPBE has no dispersion term, so can put a state that dispersion binds, as it does a large adsorbed molecule, far too high.", "search": "Each slab was relaxed by DFT from the built lattice, with no search for rebuilt forms, so a lower form may exist."}, "known_errors": ["This sort of step missed our check against measurements. Against 6 measured segregation enthalpies on Si(001) and Ge(001), r²SCAN+rVV10 was off by 0.29 eV on average (53% of their mean size), and too low in 4. On the same structures the error was 0.30 eV (53%) in HSE06-D3(BJ), 0.26 eV (47%) in rev-vdW-DF2, 0.28 eV (51%) in RPBE. Of 9 differences over 0.3 eV between those cases, r²SCAN+rVV10 had the right sign in 8, and was off by 0.39 eV (72%) on average. The references are all one laboratory's, from growth that may not have reached equilibrium, and no compound was checked.", "On our structures, mostly of non-metals, VASP's single points repeated 133 of r²SCAN+rVV10's barriers to 0.008 eV on average (1% of their mean size), and 159 reaction energies to 0.012 eV (1%). A finer k-mesh moved such values by under 0.01 eV on average (under 1%), and by 0.17 eV at most.", "Segregation energies can depend more on the k-mesh than that average, where the dopant gives a carrier. A dopant can also give its carrier to the surface's own states, and its energy then needn't have levelled off by the deep reference's layer.", "Energies are electronic ones, extrapolated to no smearing, with no zero-point, thermal or entropy terms and no spin–orbit coupling. They hold for this slab and coverage, and the slab's size wasn't varied for this case."], "doubts": ["Some of these results are doubtful; see the notes after them."], "values": [{"quantity": "segregation energy to the top atomic layer", "definition": "The neutral slab's energy with the S atom there, less that with it in the ninth atomic layer, so it's negative where the shallower site is favoured. There is one S atom to 120 Å² of the face, so neither state is the dilute bulk's.", "eV": {"r²SCAN+rVV10": -3.19, "HSE06-D3(BJ)": -3.47, "rev-vdW-DF2": -2.61, "RPBE": -2.66}, "agreement": "The slab's 3 methods with dispersion agree on the sign, and span 0.86 eV, or 27% of r²SCAN+rVV10's value. RPBE, without dispersion, has the same sign as r²SCAN+rVV10."}, {"quantity": "segregation energy to the second atomic layer", "definition": "As for the value before, at this site.", "eV": {"r²SCAN+rVV10": -1.79, "HSE06-D3(BJ)": -2.03, "rev-vdW-DF2": -1.58, "RPBE": -1.57}, "agreement": "The slab's 3 methods with dispersion agree on the sign, and span 0.45 eV, or 25% of r²SCAN+rVV10's value. RPBE, without dispersion, has the same sign as r²SCAN+rVV10."}, {"quantity": "segregation energy to the third atomic layer (between the dimer rows)", "definition": "As for the value before, at this site.", "eV": {"r²SCAN+rVV10": -0.65, "HSE06-D3(BJ)": -0.83, "rev-vdW-DF2": -0.58, "RPBE": -0.61}, "agreement": "The slab's 3 methods with dispersion agree on the sign, and span 0.25 eV, or 38% of r²SCAN+rVV10's value. RPBE, without dispersion, has the same sign as r²SCAN+rVV10."}, {"quantity": "segregation energy to the third atomic layer (under a dimer row)", "definition": "As for the value before, at this site.", "eV": {"r²SCAN+rVV10": -1.49, "HSE06-D3(BJ)": -1.64, "rev-vdW-DF2": -1.27, "RPBE": -1.3}, "agreement": "The slab's 3 methods with dispersion agree on the sign, and span 0.37 eV, or 25% of r²SCAN+rVV10's value. RPBE, without dispersion, has the same sign as r²SCAN+rVV10."}, {"quantity": "segregation energy to the fourth atomic layer (between the dimer rows)", "definition": "As for the value before, at this site.", "eV": {"r²SCAN+rVV10": -0.55, "HSE06-D3(BJ)": -0.65, "rev-vdW-DF2": -0.55, "RPBE": -0.61}, "agreement": "The slab's 3 methods with dispersion agree on the sign, and span 0.10 eV, or 18% of r²SCAN+rVV10's value. RPBE, without dispersion, has the same sign as r²SCAN+rVV10."}, {"quantity": "segregation energy to the fourth atomic layer (under a dimer row)", "definition": "As for the value before, at this site.", "eV": {"r²SCAN+rVV10": -1.11, "HSE06-D3(BJ)": -1.2, "rev-vdW-DF2": -0.98, "RPBE": -1.06}, "agreement": "The slab's 3 methods with dispersion agree on the sign, and span 0.22 eV, or 20% of r²SCAN+rVV10's value. RPBE, without dispersion, has the same sign as r²SCAN+rVV10."}, {"quantity": "segregation energy to the sixth atomic layer", "definition": "As for the value before, at this site.", "eV": {"r²SCAN+rVV10": -0.18, "HSE06-D3(BJ)": -0.17, "rev-vdW-DF2": -0.14, "RPBE": -0.14}, "agreement": "The slab's 3 methods with dispersion agree on the sign, and span 0.04 eV, or 22% of r²SCAN+rVV10's value. RPBE, without dispersion, has the same sign as r²SCAN+rVV10."}], "notes": ["HSE06-D3(BJ)'s values are less sure, since the program warned of the state “S in the ninth atomic layer” (gap may close).", "In HSE06-D3(BJ) the total moment of the state “S in the sixth atomic layer” doesn't fit the number of electrons, since levels are partly filled over the k-points. A state with a gap may lie lower in that method."], "states": {"about": "All of these are r²SCAN+rVV10's, unless a key names another method. An atom's number is its place in the cell, and a bonded neighbour is any atom within about 1.3 times the sum of the covalent radii, which at a saddle can be a mere contact. Bader's charges are left out where their basins were doubtful, and on a slab with covalent bonds between like atoms, where their signs can mislead. Löwdin's are on another scale, and are too positive by the electrons that their orbitals miss, as their mean shows. Atoms' moments are Hirshfeld's. A slab's gap and edges are those of the whole thin slab at its k-points, surface states and underside included, so they aren't the material's own. Those points omit Γ, so they can overstate even the slab's gap, and serve only to compare states. The dipole is the whole cell's, and is positive where its positive end is on top.", "each": [{"state": "S in the top atomic layer", "formula": "Ge₁₁₁H₁₆S", "forms_relaxed_by_dft": 2, "bonded_neighbours_Å": {"S6": "Ge12 2.36, Ge13 2.36, Ge8 2.52"}, "loewdin_charges_e": {"S6": -0.14, "mean of all atoms": 0.03}, "gap_eV": {"r²SCAN+rVV10": 0.23, "HSE06-D3(BJ)": 0.56}, "band_edges_from_the_vacuum_eV": {"r²SCAN+rVV10": {"highest_filled": -4.61, "lowest_empty": -4.38}, "HSE06-D3(BJ)": {"highest_filled": -4.7, "lowest_empty": -4.13}}, "dipole_e_Å": -0.11, "positions_Å": "S6 5.85 5.85 25.50; Ge8 7.60 7.59 26.03; Ge12 6.99 4.16 24.31; Ge13 4.16 6.98 24.31"}, {"state": "S in the second atomic layer", "formula": "Ge₁₁₁H₁₆S", "forms_relaxed_by_dft": 5, "bonded_neighbours_Å": {"S12": "Ge22 2.37, Ge20 2.43, Ge6 2.49, Ge4 2.51"}, "loewdin_charges_e": {"S12": 0.01, "mean of all atoms": 0.03}, "gap_eV": {"r²SCAN+rVV10": 0.3, "HSE06-D3(BJ)": 0.6}, "band_edges_from_the_vacuum_eV": {"r²SCAN+rVV10": {"highest_filled": -4.73, "lowest_empty": -4.44}, "HSE06-D3(BJ)": {"highest_filled": -4.81, "lowest_empty": -4.21}}, "dipole_e_Å": -0.2, "positions_Å": "Ge4 8.40 3.18 25.86; Ge6 5.96 5.68 25.90; S12 6.91 4.22 24.13; Ge20 5.46 2.69 22.93; Ge22 8.24 5.55 22.69"}, {"state": "S in the third atomic layer (between the dimer rows)", "formula": "Ge₁₁₁H₁₆S", "forms_relaxed_by_dft": 3, "bonded_neighbours_Å": {"S20": "Ge26 2.37, Ge27 2.40, Ge9 2.46"}, "loewdin_charges_e": {"S20": -0.07, "mean of all atoms": 0.03}, "gap_eV": {"r²SCAN+rVV10": 0.53, "HSE06-D3(BJ)": 0.85}, "band_edges_from_the_vacuum_eV": {"r²SCAN+rVV10": {"highest_filled": -4.82, "lowest_empty": -4.28}, "HSE06-D3(BJ)": {"highest_filled": -4.91, "lowest_empty": -4.06}}, "dipole_e_Å": -0.23, "positions_Å": "Ge9 4.07 1.36 24.28; S20 5.51 2.71 22.83; Ge26 6.87 1.28 21.50; Ge27 4.14 4.11 21.44"}, {"state": "S in the third atomic layer (under a dimer row)", "formula": "Ge₁₁₁H₁₆S", "forms_relaxed_by_dft": 3, "bonded_neighbours_Å": {"S22": "Ge28 2.36, Ge30 2.37, Ge12 2.47, Ge14 2.62"}, "loewdin_charges_e": {"S22": -0.03, "mean of all atoms": 0.03}, "gap_eV": {"r²SCAN+rVV10": 0.35, "HSE06-D3(BJ)": 0.67}, "band_edges_from_the_vacuum_eV": {"r²SCAN+rVV10": {"highest_filled": -4.92, "lowest_empty": -4.57}, "HSE06-D3(BJ)": {"highest_filled": -5.02, "lowest_empty": -4.36}}, "dipole_e_Å": -0.34, "positions_Å": "Ge12 7.07 4.17 24.29; Ge14 9.59 6.75 24.50; S22 8.29 5.49 22.60; Ge28 9.64 4.05 21.31; Ge30 6.87 6.86 21.30"}, {"state": "S in the fourth atomic layer (between the dimer rows)", "formula": "Ge₁₁₁H₁₆S", "forms_relaxed_by_dft": 3, "bonded_neighbours_Å": {"S27": "Ge35 2.34, Ge38 2.35, Ge21 2.48"}, "loewdin_charges_e": {"S27": -0.09, "mean of all atoms": 0.03}, "gap_eV": {"r²SCAN+rVV10": 0.51, "HSE06-D3(BJ)": 0.77}, "band_edges_from_the_vacuum_eV": {"r²SCAN+rVV10": {"highest_filled": -4.77, "lowest_empty": -4.27}, "HSE06-D3(BJ)": {"highest_filled": -4.8, "lowest_empty": -4.03}}, "dipole_e_Å": -0.23, "positions_Å": "Ge21 2.89 5.39 22.94; S27 4.07 4.14 21.16; Ge35 2.71 2.76 19.84; Ge38 5.48 5.50 19.88"}, {"state": "S in the fourth atomic layer (under a dimer row)", "formula": "Ge₁₁₁H₁₆S", "forms_relaxed_by_dft": 3, "bonded_neighbours_Å": {"S30": "Ge38 2.35, Ge40 2.36, Ge22 2.40"}, "loewdin_charges_e": {"S30": -0.07, "mean of all atoms": 0.03}, "gap_eV": {"r²SCAN+rVV10": 0.52, "HSE06-D3(BJ)": 0.81}, "band_edges_from_the_vacuum_eV": {"r²SCAN+rVV10": {"highest_filled": -4.91, "lowest_empty": -4.39}, "HSE06-D3(BJ)": {"highest_filled": -4.98, "lowest_empty": -4.17}}, "dipole_e_Å": -0.33, "positions_Å": "Ge22 8.22 5.56 22.65; S30 6.85 6.88 21.19; Ge38 5.48 5.44 19.94; Ge40 8.29 8.29 19.97"}, {"state": "S in the sixth atomic layer", "formula": "Ge₁₁₁H₁₆S", "forms_relaxed_by_dft": 3, "bonded_neighbours_Å": {"S44": "Ge52 2.44, Ge54 2.49, Ge36 2.52, Ge38 2.52"}, "loewdin_charges_e": {"S44": -0.05, "mean of all atoms": 0.03}, "moments_muB": {"cell": 1.0, "Ge2": 0.16}, "gap_eV": {"r²SCAN+rVV10": 0.0, "HSE06-D3(BJ)": 0.0}, "dipole_e_Å": -0.37, "positions_Å": "Ge36 8.19 2.64 20.11; Ge38 5.43 5.48 20.09; S44 6.84 4.08 18.54; Ge52 5.46 2.70 17.06; Ge54 8.25 5.52 17.09"}, {"state": "S in the ninth atomic layer", "formula": "Ge₁₁₁H₁₆S", "forms_relaxed_by_dft": 3, "bonded_neighbours_Å": {"S70": "Ge76 2.44, Ge77 2.44, Ge59 2.49, Ge62 2.61"}, "loewdin_charges_e": {"S70": -0.06, "mean of all atoms": 0.03}, "gap_eV": {"r²SCAN+rVV10": 0.13, "HSE06-D3(BJ)": 0.13}, "band_edges_from_the_vacuum_eV": {"r²SCAN+rVV10": {"highest_filled": -4.48, "lowest_empty": -4.35}, "HSE06-D3(BJ)": {"highest_filled": -4.28, "lowest_empty": -4.15}}, "dipole_e_Å": -0.37, "positions_Å": "Ge59 4.11 4.11 15.70; Ge62 6.92 6.92 15.83; S70 5.50 5.50 14.16; Ge76 6.88 4.08 12.73; Ge77 4.08 6.88 12.73"}]}, "notes_on_the_results": {"doubts": ["As DFT relaxed the state “S in the third atomic layer (between the dimer rows)”, Ge12–Ge22 parted.", "The slab is bonded otherwise in the state “S in the third atomic layer (between the dimer rows)” than in “S in the ninth atomic layer” (Ge6–Ge22 formed, and Ge12–Ge22 parted), so the energy between them includes that rebuilding.", "The slab is bonded otherwise in the state “S in the fourth atomic layer (under a dimer row)” than in “S in the ninth atomic layer” (Ge6–Ge24 formed), so the energy between them includes that rebuilding.", "In the state “S in the third atomic layer (between the dimer rows)”, Ge12–S20 has opened to 2.95 Å, so the dopant doesn't have all of that site's bonds.", "In the state “S in the fourth atomic layer (under a dimer row)”, Ge24–S30 has opened to 3.01 Å, so the dopant doesn't have all of that site's bonds."]}, "run_times": ["r²SCAN+rVV10 relaxation in our DFT code, with the learned potential PET-MAD choosing the steps, 25 runs (128 atoms): 169 to 1,884 s each on 16 vCPUs (AMD EPYC, Intel Xeon).", "r²SCAN+rVV10 single point in our DFT code, with a search for lower electronic states, 25 runs (128 atoms): 365 to 1,556 s each on 16 vCPUs (AMD EPYC, AMD EPYC 9755, Intel Xeon).", "r²SCAN+rVV10 relaxation in our DFT code, with the learned potential PET-MAD choosing the steps, 5 runs (128 atoms): 330 to 890 s each on 32 vCPUs (AMD EPYC, Intel Xeon).", "r²SCAN+rVV10 single point in our DFT code, with a search for lower electronic states, 5 runs (128 atoms): 306 to 1,094 s each on 32 vCPUs (AMD EPYC, Intel Xeon).", "rev-vdW-DF2 single point in our DFT code, with a search for lower electronic states, 7 runs (128 atoms): 239 to 877 s each on 16 vCPUs (AMD EPYC, Intel Xeon).", "RPBE single point in our DFT code, with a search for lower electronic states, 7 runs (128 atoms): 221 to 744 s each on 16 vCPUs (AMD EPYC, Intel Xeon).", "HSE06-D3(BJ) single point in our DFT code, with a search for lower electronic states, 8 runs (128 atoms): 35 to 69 s each on one H100.", "rev-vdW-DF2 single point in our DFT code, with a search for lower electronic states (128 atoms): 391 s on 32 vCPUs (AMD EPYC).", "RPBE single point in our DFT code, with a search for lower electronic states (128 atoms): 960 s on 32 vCPUs (Intel Xeon)."]}